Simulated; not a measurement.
{"formula": "Cu5Ga3", "space_group": "Cmmm", "property": "plasma frequency and Fermi velocity", "method": {"name": "r²SCAN", "program": "The DFT code and BoltzTraP2 26.3.1", "known_error": "In our tests on 28 metals, its plasma frequencies missed the measured ones by 13% in the median and were mostly too high, most of all in the magnets Fe and FeSn, at 1.7 and 2.6 times the measured."}, "notes": ["BoltzTraP2 interpolated the bands from 2263 irreducible k-points. The sums over the Fermi surface are at 300 K, without spin–orbit coupling. The plasma frequency is Drude's, unscreened. All electrons are taken to have one mean free path λ, which isn't calculated. Correlations that make electrons heavier are left out."], "values": {"plasma_frequency_eV": 8.14, "rms_fermi_velocity_1e5_m_per_s": 11.0, "resistivity_times_mean_free_path_1e-16_ohm_m2": 8.59, "lowest_plasma_frequency_eV": 7.78, "highest_plasma_frequency_eV": 8.37, "resistivity_times_mean_free_path_along_best_axis_1e-16_ohm_m2": 8.3, "resistivity_times_mean_free_path_along_worst_axis_1e-16_ohm_m2": 9.01}, "structure": {"cell": {"a": 7.175, "b": 7.525, "c": 3.753}, "sites": [["Cu", "2a", 0, 0, 0], ["Cu", "4e", 0.25, 0.25, 0], ["Cu", "4h", 0.26, 0, 0.5], ["Ga", "2b", 0.5, 0, 0], ["Ga", "4j", 0, 0.2303, 0.5]], "relaxed_in": "r²SCAN", "starting_structure": "a calculated one from the Alexandria database"}, "ground_state": {"method": "r²SCAN", "program": "dft", "energy_above_hull_meV_per_atom": 57, "magnetic_order": "none"}, "notes_on_the_results": {"notes": ["The plasma frequency is 8.37 eV along a, 8.24 along c and 7.78 along b, with a root mean square of 8.14. On their own k-mesh, these sums have 0.26 states per eV and atom at the Fermi level.", "The resistivity times λ is 8.30 × 10⁻¹⁶ Ω m² along a, 8.49 along c and 9.01 along b, with a harmonic mean of 8.59."]}, "run_times": {"this_property": ["r²SCAN single point with band energies (8 atoms, 448 k-points, bands at 138 k-points): 21 s on 4 vCPUs (Intel Xeon).", "r²SCAN single point with band energies, 7 runs (8 atoms, 448 k-points): from 6 s (bands at 325 k-points) to 17 s (bands at 1,131 k-points) on 16 vCPUs, summing to 82 s.", "BoltzTraP2, band interpolation and Boltzmann transport, 4 runs (8 atoms, 5 bands): from 15 s (325 irreducible k-points) to 52 s (2,263 irreducible k-points) on 4 vCPUs (AMD EPYC), summing to 1.7 min.", "Together these used 30 vCPU-minutes."]}}